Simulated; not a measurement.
{"formula": "Li4Ba2SrAs4", "space_group": "Immm", "property": "relaxed structure and formation energy", "method": {"name": "r²SCAN", "program": "dft", "known_error": "On compounds other than oxides and halides in our tests, it missed measured formation enthalpies by 0.06 eV per atom and volumes by 1.6% on average. Its competing phases and elements may have used any of our builds. Put on one zero, their energies agreed within 0.13 meV per atom in nine of ten, but about one magnetic run in fifty ended in another state."}, "notes": ["A learned potential took the relaxation's first steps, and DFT finished it. No distortion of lower symmetry was looked for, except any that an order of spins or orbitals brings, so the crystal may be unstable against one.", "The hull is built from a list of measured and predicted phases of these elements, in the same method. Most of those were relaxed by a learned potential and then loosely by DFT, which in a few left the potential's cell as it was.", "A label such as As1 counts that element's sites, in the structure's order.", "Our list of phases has no other structure of this formula, so none was compared."], "caution": "Some of these results are doubtful; see the notes after them.", "values": {"formation_energy_eV_per_atom": -1.12, "energy_above_hull_meV_per_atom": 2, "cohesive_energy_eV_per_atom": 3.27, "band_gap_eV": 0.29, "gap_is_direct": false, "least_direct_gap_eV": 0.5, "density_g_per_cm3": 4.49, "volume_Å3_per_atom": 23.2, "magnetic_order": "none", "dimensions_of_bonding": 3, "is_polar": false, "nearest_neighbours_Å": {"As–As": 2.51, "Li–Li": 2.73, "Li–As": 2.78, "Sr–As": 3.21, "Li–Ba": 3.25}, "neighbours": {"Li": "1 Li at 2.73 Å, 4 As (2 at 2.78, 1 at 2.81 and 1 at 2.83 Å) and 3 Ba (2 at 3.25 and 1 at 3.28 Å) [LiAs₄ tetrahedron, angles 105 to 116°]", "Ba": "6 Li (4 at 3.25 and 2 at 3.28 Å), 8 As (4 at 3.37, 2 at 3.40 and 2 at 3.70 Å), 2 Sr at 4.06 Å and 1 Ba at 4.10 Å", "Sr": "6 As (2 at 3.21 and 4 at 3.26 Å), 8 Li at 3.82 Å and 4 Ba at 4.06 Å [SrAs₆ octahedron]", "As1": "1 As at 2.51 Å, 2 Li at 2.83 Å, 2 Sr at 3.26 Å and 4 Ba at 3.37 Å", "As2": "6 Li (4 at 2.78 and 2 at 2.81 Å), 1 Sr at 3.21 Å and 4 Ba (2 at 3.40 and 2 at 3.70 Å)"}, "lowest_mixture_of_other_formulas": [{"formula": "Li4Ba3As4", "space_group": "Immm", "share_of_atoms": 0.5, "formation_energy_eV_per_atom": -1.117, "structure_is_from": "the Materials Project"}, {"formula": "LiSrAs", "space_group": "Pnma", "share_of_atoms": 0.273, "formation_energy_eV_per_atom": -1.207, "structure_is_from": "the Materials Project"}, {"formula": "Li2BaAs2", "space_group": "I4/mmm", "share_of_atoms": 0.227, "formation_energy_eV_per_atom": -1.029, "structure_is_from": "OQMD"}], "energy_above_that_mixture_meV_per_atom": 2}, "structure": {"cell": {"a": 4.716, "b": 7.014, "c": 15.432}, "sites": [["Li", "8l", 0, 0.1945, 0.1739], ["Ba", "4i", 0, 0, 0.3672], ["Sr", "2b", 0, 0.5, 0.5], ["As", "4g", 0, 0.3209, 0], ["As", "4j", 0.5, 0, 0.2083]], "relaxed_in": "r²SCAN", "before_relaxation": {"source": "a calculated one from the Open Quantum Materials Database", "space_group": "Immm", "cell": {"a": 4.723, "b": 7.024, "c": 15.428}, "sites": [["Li", "8l", 0, 0.1941, 0.1731], ["Ba", "4i", 0, 0, 0.367], ["Sr", "2b", 0, 0.5, 0.5], ["As", "4g", 0, 0.3191, 0], ["As", "4j", 0.5, 0, 0.2082]]}}, "notes_on_the_results": {"notes": ["With a gap as narrow as this crystal's, r²SCAN can put the wrong valley lowest, as it does in Ge.", "Through its 4 As, Li shares faces with 3 Ba, edges with 3 Li and 2 Sr, and corners with 10 Li (Li–As–Li 99 to 158°), 7 Ba and 1 Sr. Through its 8 As, Ba shares faces with 6 Li, 3 Ba and 2 Sr, edges with 6 Ba, and corners with 14 Li, 2 Ba and 6 Sr. Through its 6 As, Sr shares faces with 4 Ba, edges with 8 Li and 2 Sr, and corners with 4 Li and 12 Ba.", "The formation energy is relative to bcc Li, bcc Ba, fcc Sr (ferromagnetic in r²SCAN, unlike the real metal; the moments lower that metal by about 8 meV per Sr atom) and black As (not its usual form).", "No moments survive from a start with parallel spins.", "The band gap is indirect, from the zone-boundary point k = (0, 0, 1) to a point near k = (0, 0.49, 0.06). The least direct gap lies at a point near k = (0, 0.47, 0.03). Here k is in the reciprocal axes of the conventional cell.", "In r²SCAN, a gap as narrow as this crystal's is often half the real one, or less."]}, "run_times": {"relaxation_and_ground_state": ["The learned potential PET-MAD, first guess at the structure, which DFT may not use (11 atoms): 14 s on 4 vCPUs (Intel Xeon).", "r²SCAN single point, 4 runs (11 atoms): from 8 s (48 k-points, light settings) to 21 s (160 k-points) on 4 vCPUs, summing to 56 s.", "r²SCAN relaxation (11 atoms, 64 k-points, 5 steps): 21 s on 4 vCPUs (Intel Xeon).", "r²SCAN single point with band energies (11 atoms, 96 k-points, bands at 109 k-points): 15 s on 16 vCPUs (Intel Xeon).", "r²SCAN single point with band energies, 3 runs (11 atoms, 96 k-points): from 8 s (bands at 11 k-points) to 18 s (bands at 22 k-points) on 4 vCPUs, summing to 39 s.", "Together these used 13 vCPU-minutes."]}}